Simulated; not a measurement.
{"formula": "CdSiO3", "space_group": "P2_1/c", "property": "formation and cohesive energy", "units": {"formation energy": "eV per atom", "cohesive energy": "eV per atom"}, "notes": ["The measured volume is a single paper's, mostly at room temperature, and other papers' can differ from it by 1 or 2%.", "These energies are for 0 K, without zero-point motion, and without spin–orbit coupling unless their method names it.", "The starting structure is a measured one from the Crystallography Open Database, with 60 atoms in the primitive cell.", "A method without structure_from relaxed the crystal itself. Its time sums all of its runs on this crystal, with any search of magnetic orders. A method with structure_from starts from that ground state, whose runs its time leaves out, and so does one with relaxed_again_from, which then relaxes the crystal by its own method. Runs on elements and free atoms, which many crystals share, are mostly left out too. Machines differ, so like runs' times can differ severalfold. K-points are counted before symmetry."], "calculated": {"learned potentials": [{"method": "MACE-MPA-0 (a learned potential that was trained on PBE), at its own relaxed structure and not DFT's", "program": "UPET 0.3.1; MACE 0.3.16; ASE 3.30", "values": {"formation energy": -2.074}, "vCPU_hours": 0.99, "longest_run": "The learned potentials MACE-MPA-0, PET-MAD, PET-OMat and PET-OMATPES, relaxation in each (84 atoms): 2.1 min on 4 vCPUs (Intel Xeon)", "time_is_shared_with": ["PET-MAD", "PET-OMATPES", "PET-OMat"]}, {"method": "PET-MAD (a learned potential that was trained on r²SCAN), at its own relaxed structure and not DFT's", "program": "UPET 0.3.1; MACE 0.3.16; ASE 3.30", "values": {"formation energy": -2.37}, "vCPU_hours": 0.99, "longest_run": "The learned potentials MACE-MPA-0, PET-MAD, PET-OMat and PET-OMATPES, relaxation in each (84 atoms): 2.1 min on 4 vCPUs (Intel Xeon)", "time_is_shared_with": ["PET-OMATPES", "PET-OMat", "MACE-MPA-0"]}, {"method": "PET-OMat (a learned potential that was trained on PBE), at its own relaxed structure and not DFT's", "program": "UPET 0.3.1; MACE 0.3.16; ASE 3.30", "values": {"formation energy": -2.121}, "vCPU_hours": 0.99, "longest_run": "The learned potentials MACE-MPA-0, PET-MAD, PET-OMat and PET-OMATPES, relaxation in each (84 atoms): 2.1 min on 4 vCPUs (Intel Xeon)", "time_is_shared_with": ["PET-MAD", "PET-OMATPES", "MACE-MPA-0"]}, {"method": "PET-OMATPES (a learned potential that was trained on r²SCAN), at its own relaxed structure and not DFT's", "program": "UPET 0.3.1; MACE 0.3.16; ASE 3.30", "values": {"formation energy": -2.342}, "vCPU_hours": 0.99, "longest_run": "The learned potentials MACE-MPA-0, PET-MAD, PET-OMat and PET-OMATPES, relaxation in each (84 atoms): 2.1 min on 4 vCPUs (Intel Xeon)", "time_is_shared_with": ["PET-MAD", "PET-OMat", "MACE-MPA-0"]}], "the local density approximation": [{"method": "LDA", "program": "our DFT code", "notes": ["Its PAW files were made for PBE, and in tests two programs' LDA formation energies typically differed by 0.01 eV per atom, and by 0.02 in oxides."], "values": {"formation energy": -2.411}, "volume_above_measured_percent": -2.9, "vCPU_hours": 0.53, "longest_run": "Our DFT code, LDA single point with band energies (60 atoms, 18 k-points, bands at 60 k-points): 35 s on 16 vCPUs (AMD EPYC)"}], "GGAs": [{"method": "BLYP", "program": "our DFT code", "values": {"formation energy": -2.178}, "volume_above_measured_percent": 8.2, "vCPU_hours": 0.44, "longest_run": "Our DFT code, BLYP single point with band energies (60 atoms, 12 k-points, bands at 27 k-points): 20 s on 16 vCPUs (AMD EPYC)"}, {"method": "PBE", "program": "VASP 6.6.1", "values": {"formation energy": -2.111}, "volume_above_measured_percent": 4.9}, {"method": "PBE", "program": "our DFT code", "values": {"formation energy": -2.112}, "volume_above_measured_percent": 4.9, "vCPU_hours": 0.49, "longest_run": "Our DFT code, PBE single point with band energies (60 atoms, 18 k-points, bands at 60 k-points): 29 s on 16 vCPUs (AMD EPYC)"}, {"method": "PBEsol", "program": "our DFT code", "values": {"formation energy": -2.174}, "volume_above_measured_percent": 0.7, "vCPU_hours": 0.56, "longest_run": "Our DFT code, PBEsol single point with band energies (60 atoms, 18 k-points, bands at 60 k-points): 33 s on 16 vCPUs (AMD EPYC)"}, {"method": "PBEsol", "program": "VASP 6.6.1", "values": {"formation energy": -2.174}, "volume_above_measured_percent": 0.7}, {"method": "revPBE", "program": "our DFT code", "values": {"formation energy": -1.984}, "volume_above_measured_percent": 8.2, "vCPU_hours": 0.45, "longest_run": "Our DFT code, revPBE single point with band energies (60 atoms, 12 k-points, bands at 5 k-points): 23 s on 16 vCPUs (Intel Xeon)"}, {"method": "RPBE", "program": "our DFT code", "values": {"formation energy": -1.98}, "volume_above_measured_percent": 9.4, "vCPU_hours": 0.46, "longest_run": "Our DFT code, RPBE single point with band energies (60 atoms, 12 k-points, bands at 26 k-points): 40 s on 16 vCPUs (Intel Xeon)"}], "GGAs with dispersion forces": [{"method": "BEEF-vdW", "program": "VASP 6.6.1", "values": {"formation energy": -2.149}, "volume_above_measured_percent": 5.7}, {"method": "optB86b-vdW", "program": "VASP 6.6.1", "values": {"formation energy": -2.239}, "volume_above_measured_percent": 1.9}, {"method": "optB88-vdW", "program": "VASP 6.6.1", "values": {"formation energy": -2.298}, "volume_above_measured_percent": 2.7}, {"method": "PBE+D3", "program": "our DFT code", "values": {"formation energy": -2.155}, "volume_above_measured_percent": 2.3, "vCPU_hours": 0.47, "longest_run": "Our DFT code, PBE+D3 single point with band energies (60 atoms, 18 k-points, bands at 60 k-points): 35 s on 16 vCPUs (AMD EPYC)"}, {"method": "rev-vdW-DF2", "program": "VASP 6.6.1", "values": {"formation energy": -2.231}, "volume_above_measured_percent": 2.2}, {"method": "revPBE+D3", "program": "our DFT code", "values": {"formation energy": -2.068}, "volume_above_measured_percent": 2.4, "vCPU_hours": 0.53, "longest_run": "Our DFT code, revPBE+D3 single point with band energies (60 atoms, 18 k-points, bands at 60 k-points): 34 s on 16 vCPUs (AMD EPYC)"}, {"method": "rVV10", "program": "VASP 6.6.1", "values": {"formation energy": -2.244}, "volume_above_measured_percent": 4.2}, {"method": "vdW-DF-cx", "program": "VASP 6.6.1", "values": {"formation energy": -2.189}, "volume_above_measured_percent": 1.1}, {"method": "vdW-DF2", "program": "VASP 6.6.1", "values": {"formation energy": -2.29}, "volume_above_measured_percent": 8.3}, {"method": "vdW-DF3-opt2", "program": "VASP 6.6.1", "values": {"formation energy": -2.26}, "volume_above_measured_percent": 1.7}, {"method": "BEEF-vdW, with its ensemble's spread", "program": "VASP 6.6.1", "relaxed_again_from": "r²SCAN", "uncertainty_of_the_calculation": {"formation energy": 0.22}, "values": {"formation energy": -2.149}}], "meta-GGAs": [{"method": "LAK", "program": "VASP 6.6.1", "values": {"formation energy": -2.428}, "volume_above_measured_percent": 2.9}, {"method": "MS2", "program": "VASP 6.6.1", "values": {"formation energy": -2.151}, "volume_above_measured_percent": 0.7}, {"method": "revTPSS", "program": "VASP 6.6.1", "notes": ["In our tests this functional took one or more elements, which it isn't run on, to energies that seem too low by over 0.1 eV per atom. A compound could do the same."], "values": {"formation energy": -2.148}, "volume_above_measured_percent": 2.2}, {"method": "r²SCAN", "program": "our DFT code", "values": {"formation energy": -2.365, "cohesive energy": 5.22}, "volume_above_measured_percent": 0.9, "vCPU_hours": 0.77, "longest_run": "Our DFT code, r²SCAN single point (60 atoms, 18 k-points, spin-polarised): 86 s on 4 vCPUs (Intel Xeon Platinum 8488C)"}, {"method": "r²SCAN", "program": "VASP 6.6.1", "values": {"formation energy": -2.362, "cohesive energy": 5.19}, "volume_above_measured_percent": 0.8}, {"method": "r²SCAN", "program": "ABINIT 10.8.3", "notes": ["With this program's PAW files, the formation energies of some oxides, nitrides and fluorides lay 0.04 to 0.07 eV per atom from another program's in tests."], "values": {"formation energy": -2.383}, "volume_above_measured_percent": 0.5}, {"method": "r²SCAN+D3", "program": "our DFT code", "values": {"formation energy": -2.389}, "volume_above_measured_percent": -0.2, "vCPU_hours": 0.81, "longest_run": "Our DFT code, r²SCAN+D3 single point with band energies (60 atoms, 18 k-points, bands at 11 k-points): 43 s on 16 vCPUs (Intel Xeon)"}, {"method": "r²SCAN+D4", "program": "our DFT code", "values": {"formation energy": -2.402}, "volume_above_measured_percent": 0.0, "vCPU_hours": 0.71, "longest_run": "Our DFT code, r²SCAN+D4 single point with band energies (60 atoms, 18 k-points, bands at 11 k-points): 42 s on 16 vCPUs (Intel Xeon)"}, {"method": "r²SCAN+rVV10", "program": "our DFT code", "values": {"formation energy": -2.404, "cohesive energy": 5.34}, "volume_above_measured_percent": -0.3, "vCPU_hours": 0.61, "longest_run": "Our DFT code, r²SCAN+rVV10 single point with band energies (60 atoms, 18 k-points, bands at 60 k-points): 41 s on 16 vCPUs (AMD EPYC)"}, {"method": "SCAN", "program": "VASP 6.6.1", "values": {"formation energy": -2.365}, "volume_above_measured_percent": 0.2}], "hybrid functionals": [{"method": "B3LYP", "program": "our DFT code", "values": {"formation energy": -2.324}, "volume_above_measured_percent": 4.2, "vCPU_hours": 2.8, "longest_run": "Our DFT code, B3LYP relaxation (60 atoms, 9 k-points, 8 steps): 2.4 min on 32 vCPUs (Intel Xeon)"}, {"method": "HSE06", "program": "our DFT code", "values": {"formation energy": -2.229}, "volume_above_measured_percent": 1.6, "vCPU_hours": 2.5, "longest_run": "Our DFT code, HSE06 relaxation (60 atoms, 9 k-points, 6 steps): 2.7 min on 32 vCPUs (Intel Xeon)"}, {"method": "HSE06", "program": "VASP 6.6.1", "values": {"formation energy": -2.234}, "volume_above_measured_percent": 1.5}, {"method": "HSE06+D3", "program": "our DFT code", "values": {"formation energy": -2.259}, "volume_above_measured_percent": -0.9, "vCPU_hours": 2.5, "longest_run": "Our DFT code, HSE06+D3 relaxation (60 atoms, 9 k-points, 6 steps): 2.4 min on 32 vCPUs (Intel Xeon)"}, {"method": "HSEsol", "program": "our DFT code", "values": {"formation energy": -2.288}, "volume_above_measured_percent": -1.3, "vCPU_hours": 9.8, "longest_run": "Our DFT code, HSEsol relaxation (60 atoms, 9 k-points, 7 steps): 14 min on 32 vCPUs (AMD EPYC)"}, {"method": "PBE0", "program": "our DFT code", "values": {"formation energy": -2.239}, "volume_above_measured_percent": 1.4, "vCPU_hours": 2.9, "longest_run": "Our DFT code, PBE0 relaxation (60 atoms, 9 k-points, 6 steps): 3.0 min on 32 vCPUs (Intel Xeon)"}, {"method": "r²SCAN0", "program": "our DFT code", "values": {"formation energy": -2.419}, "volume_above_measured_percent": -0.7, "vCPU_hours": 1.8, "longest_run": "Our DFT code, r²SCAN single point (60 atoms, 18 k-points, spin-polarised): 86 s on 4 vCPUs (Intel Xeon Platinum 8488C)"}, {"method": "r²SCANh", "program": "our DFT code", "values": {"formation energy": -2.388}, "volume_above_measured_percent": 0.2, "vCPU_hours": 1.9, "longest_run": "Our DFT code, r²SCAN single point (60 atoms, 18 k-points, spin-polarised): 86 s on 4 vCPUs (Intel Xeon Platinum 8488C)"}]}, "without_a_value": [{"methods": ["AM05 in VASP"], "why": "It ran, and gave no value of this that we count. Its report says: Elemental O couldn't be calculated in AM05, so there is no formation energy."}, {"methods": ["r²SCAN-L in VASP"], "why": "Our set-up doesn't run it."}, {"methods": ["OFR2 in VASP"], "why": "Our set-up doesn't run it."}, {"methods": ["AFQMC on cohesion, on r²SCAN in our DFT code"], "why": "Our set-up doesn't run it: Its cell has over 96 electrons to be walked, which is too many for the memory that a run is given here, in the larger basis that a cohesive energy needs."}, {"methods": ["diffusion Monte Carlo on cohesion, on r²SCAN in our DFT code"], "why": "Our set-up doesn't run it: The orbitals of this crystal for diffusion Monte Carlo could need more than the 108 GiB of memory that it is given here."}, {"methods": ["the RPA on formation and cohesion, on r²SCAN in our DFT code"], "why": "Our set-up doesn't run it: For the cell of this crystal, with 60 atoms in 763 Å³, one of the RPA's runs could outlast the 20 hours on 32 vCPUs that a run is given here. The time also goes by a cell's electrons and its symmetry."}]}